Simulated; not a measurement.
{"formula": "TiVMn2", "space_group": "P4/mmm", "property": "dilute substitutional solute", "of": {"solute": "Nb"}, "method": {"name": "r²SCAN supercell, relaxed in a fixed cell and corrected for its strain", "program": "dft", "known_error": "In pure non-magnetic metals, plain r²SCAN missed 22 measured heats of solution by 0.13 eV on average and up to 0.5, 32 changes of volume by 0.6 Å³ and up to 3.8, with transition metals' the worst, and 18 bindings with a vacancy by 0.07 eV and up to 0.2, and all three heats at saturation were 0.3 to 0.7 eV too high; no compound was checked; no magnet was checked in this functional."}, "notes": ["The remaining notes are on the crystal's structure and ground state.", "r²SCAN can give a metal moments that are too large, or that the real one lacks, and can choose the wrong order."], "values": {"replaces": "Ti", "heat_of_solution_from_its_element_eV": 0.27, "chemical_potential_of_the_replaced_atom_for_that_heat_from_its_element_eV": -0.21, "heat_of_solution_at_saturation_eV": 0.27, "change_of_volume_Å3_per_solute_atom": 2.9, "solute_moment_μB": -0.8}, "structure": {"cell": {"a": 2.973, "c": 6.077}, "sites": [["Ti", "1a", 0, 0, 0], ["V", "1b", 0, 0, 0.5], ["Mn", "2h", 0.5, 0.5, 0.2622]], "relaxed_in": "r²SCAN", "starting_structure": "a calculated one from the Open Quantum Materials Database"}, "ground_state": {"method": "r²SCAN", "program": "dft", "energy_above_hull_meV_per_atom": 6, "magnetic_order": "ferrimagnetic"}, "notes_on_the_results": {"notes": ["One atom of Nb took the place of one of Ti or V or Mn in a ferrimagnetic supercell of 64 atoms that repeats every 10.4 Å, and the atoms were relaxed in the fixed cell. Each of three unlike sites was calculated.", "Its heat of solution on Ti is 0.27 eV, counted from bcc Nb (space group Im-3m). That is for the growth of the host that favours the solute most, with a chemical potential, counted from the element at 0 K, of −0.21 eV for Ti, in equilibrium with solid Ti₂VMn₃ from Alexandria, solid TiV₂Mn₃ from OQMD and solid TiMn₂ from the Materials Project. The heat would be 0.31 eV on V and 0.94 eV on Mn, in the growth that favours each. So those differences needn't be site preferences. The Nb prefers the site of Ti to that of V by 0.04 eV where the host is grown poorest in Ti or V or Mn. None of the compounds of Nb that were calculated would form first in that growth, so the heat at saturation is the same. The higher the heat at saturation, the less dissolves.", "With the Nb on Ti, relaxing moves the nearest atoms: 8 Mn by under 0.01 Å; 4 Ti by 0.04 Å outwards; 2 V by 0.02 Å outwards. The Nb stays on the site, and as nearest neighbours has 8 Mn at 2.64 Å, 4 Ti at 3.01 Å and 2 V at 3.06 Å. By the cell's stress and the host's bulk modulus, each atom of Nb would swell the crystal by 2.9 Å³, or 22% of a mean atom's volume. The Nb has a moment of 0.84 μB, against the host's. It changes the crystal's net moment by −0.62 μB.", "On V the Nb would change the volume by +0.4 Å³, has a moment of 0.74 μB against the host's, and has 8 Mn at 2.59 Å, 4 V at 2.99 Å and 2 Ti at 3.05 Å. On Mn it would change the volume by +18.3 Å³, has a moment of 0.49 μB along the host's, and has 4 V at 2.60 Å, 4 Ti at 2.67 Å and 5 Mn at 2.97 to 3.02 Å.", "No site between the atoms was calculated. Each cell was relaxed again after the Nb had been pushed 0.3 Å off its place, so that no symmetry could hold it. That gained no more than 0.02 eV. A lower form may still have been missed. Zero-point motion and the entropy of vibrations are left out."]}, "run_times": {"this_property": ["Choice of a supercell: 3 s on 16 vCPUs (AMD EPYC).", "r²SCAN single point, 3 runs (4 atoms, 3,072 k-points, spin-polarised): 33 to 38 s each on 4 vCPUs (Intel Xeon), summing to 1.8 min.", "r²SCAN single point, 9 runs (64 atoms, spin-polarised): from 31 s (3×3×3 k-mesh) to 5.0 min (192 k-points) on 16 vCPUs, summing to 20 min.", "r²SCAN relaxation in a fixed cell, 9 runs (64 atoms, 3×3×3 k-mesh, spin-polarised): from 56 s (3 steps) to 13 min (5 steps) on 16 vCPUs (Intel Xeon), summing to 40 min.", "Together these used 16 vCPU-hours.", "Its runs, timed or not, include those on the perfect crystal, but not any shared ones behind its elements' energies and its competing phases."]}}